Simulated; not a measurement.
{"formula": "HgS", "space_group": "F-43m", "property": "dilute substitutional solute", "of": {"solute": "Fe"}, "method": {"name": "r²SCAN+rVV10 supercell, relaxed in a fixed cell and corrected for its strain", "program": "dft", "known_error": "In pure non-magnetic metals, plain r²SCAN missed 22 measured heats of solution by 0.13 eV on average and up to 0.5, 32 changes of volume by 0.6 Å³ and up to 3.8, with transition metals' the worst, and 18 bindings with a vacancy by 0.07 eV and up to 0.2, and all three heats at saturation were 0.3 to 0.7 eV too high; no compound was checked."}, "notes": ["Those differ slightly, which adds to the error of any difference between the runs, and can by itself fail a check.", "One atom of Fe took the place of one of Hg or S in a supercell of 54 atoms that repeats every 12.5 Å, and the atoms were relaxed in the fixed cell. Each of two unlike sites was calculated.", "The values leave out spin–orbit coupling.", "The remaining notes are on the crystal's structure and ground state.", "A real form can lie above another if it is made at high pressure or temperature. DFT can also misrank two forms, as r²SCAN puts rutile above anatase, and hcp Co above bcc."], "caution": "Some of these results are doubtful; see the notes after them.", "structure": {"cell": {"a": 5.895}, "sites": [["Hg", "4a", 0, 0, 0], ["S", "4c", 0.25, 0.25, 0.25]], "relaxed_in": "r²SCAN+rVV10", "starting_structure": "a measured one from the Crystallography Open Database"}, "values": {"replaces": "Hg", "heat_of_solution_from_its_element_eV": -0.78, "chemical_potential_of_the_replaced_atom_for_that_heat_from_its_element_eV": -0.4, "heat_of_solution_at_saturation_eV": 0.53, "change_of_volume_Å3_per_solute_atom": -13.6, "solute_moment_μB": 3.4}, "ground_state": {"method": "r²SCAN+rVV10", "program": "dft", "energy_above_hull_meV_per_atom": 42, "magnetic_order": "none"}, "notes_on_the_results": {"notes": ["Its heat of solution on Hg is −0.78 eV, counted from ferromagnetic bcc Fe (space group Im-3m), so dissolving it gives off heat. That is for the growth of the host that favours the solute most, with a chemical potential, counted from the element at 0 K, of −0.40 eV for Hg, in equilibrium with elemental S. The heat would be 1.72 eV on S, in the growth that favours each. So those differences needn't be site preferences. The Fe prefers the site of Hg to that of S by 2.90 eV where the host is grown poorest in Hg, and the site of Hg to that of S by 2.10 eV where it is poorest in S. At saturation the heat on Hg is 0.53 eV, with chemical potentials, counted from the elements at 0 K, of −0.91 eV for Fe and 0.00 eV for Hg, in equilibrium with elemental Hg and solid FeS₂ from the Materials Project. The higher the heat at saturation, the less dissolves. r²SCAN puts the magnetic metal Fe too low in energy beside many of its compounds, so a heat that is counted from it may be some tenths of an eV too high, above all where the solute loses its moment.", "With the Fe on Hg, relaxing moves the nearest atoms: 4 S by 0.21 Å inwards. The Fe stays on the site, and as nearest neighbours has 4 S at 2.35 Å. By the cell's stress and the host's bulk modulus, each atom of Fe would shrink the crystal by 13.6 Å³, or 53% of a mean atom's volume. For the fixed cell's strain, 0.02 eV has been taken off its energy there. The Fe has a moment of 3.39 μB. A real solute's may fluctuate or be screened, which this calculation can't show, and its size and heat depend on it. The cell has a net moment of 4.13 μB, along the solute's.", "With the Fe on S, a check fails. Of the 25 atoms over 5.9 Å away, it moves 2 by more than the 0.5 Å that is allowed. The largest such move is Hg's 0.84 Å, so the supercell may be too small for it, or the crystal unstable. That bears only on a much dearer site's figure.", "No site between the atoms was calculated. Each cell was relaxed again after the Fe had been pushed 0.3 Å off its place, so that no symmetry could hold it. That lowered the cell's energy by 0.10 eV for the lone Fe on Hg and 1.85 eV for the lone Fe on S, and the results above are for those forms. A lower form may still have been missed. Zero-point motion and the entropy of vibrations are left out.", "Only the neutral solute was calculated. The host's bands only touch or overlap slightly, so the real crystal may have a gap, and a charged solute may then cost less.", "The remaining notes are on the crystal's structure and ground state.", "The crystal lies 42 meV per atom above another structure of this formula, a measured one (COD 9012082) in space group P3_221.", "The ground state's bands, in r²SCAN+rVV10, touch or overlap only slightly, and that functional can close a real gap."]}, "run_times": {"this_property": ["Choice of a supercell: 2 s on 16 vCPUs (AMD EPYC).", "r²SCAN+rVV10 single point (2 atoms, 15×15×15 k-mesh): 8 s on 4 vCPUs (AMD EPYC).", "r²SCAN+rVV10 single point, 2 runs (2 atoms, 15×15×15 k-mesh): 6 s each on 4 vCPUs (AMD EPYC).", "r²SCAN+rVV10 single point, 7 runs (54 atoms): from 26 s (16 k-points, spin-polarised) to 13 min (5×5×5 k-mesh, spin-polarised) on 16 vCPUs (AMD EPYC), summing to 31 min.", "r²SCAN+rVV10 relaxation in a fixed cell, 9 runs (54 atoms, 16 k-points): from 15 s (3 steps) to 14 min (spin-polarised, 29 steps) on 16 vCPUs, summing to 22 min.", "r²SCAN+rVV10 single point, 2 runs (54 atoms, spin-polarised): 1.8 min (16 k-points) and 6.2 min (5×5×5 k-mesh) on 16 vCPUs (AMD EPYC).", "r²SCAN+rVV10 relaxation in a fixed cell (54 atoms, 16 k-points, spin-polarised, 5 steps): 5.9 min on 16 vCPUs (AMD EPYC).", "Together these used 18 vCPU-hours.", "Its runs, timed or not, include those on the perfect crystal, but not any shared ones behind its elements' energies and its competing phases."]}}